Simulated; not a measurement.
{"reaction": "[Ge(OH)₅]⁻ + C₆H₅NO₂ ⇌ [Ge(C₆H₄NO₂)(OH)₄]⁻ + H₂O", "what": "Exchange of hydroxide, oxide or water for C₆H₅NO₂, to give Ge(IV) with 1 × picolinate, at a net charge of −1", "ligand": {"name": "picolinate", "as_a_neutral_molecule": "C₆H₅NO₂", "SMILES_without_its_movable_protons,_and_with_its_donors_numbered": "[n:1]1ccccc1C([O-:2])=[O:3]"}, "about": "An equilibrium in water at 25 °C and infinite dilution, of the sort that decides what wet etches, cleans and polishes dissolve and keep in solution. A complex here has one central atom, and is given in its lowest form found, with whatever number of bound waters that has. Ions and ligands are crossed to fill series, so many of these species would really precipitate, polymerise or react further, or form too slowly to be seen, and none of that is considered.", "series": ["Exchange of hydroxide, oxide or water for C₆H₅NO₂, to give M(IV) with 1 × picolinate, at a net charge of −1", "Exchange of hydroxide, oxide or water for L, with a charge of 0, to give Ge(IV) with 1 × L, at a net charge of −1", "Exchange of hydroxide, oxide or water for C₆H₅NO₂, to give Ge(IV) with n × picolinate, at a net charge of −1", "Exchange of hydroxide, oxide or water for C₆H₅NO₂, to give Ge(IV) with 1 × picolinate, at a net charge of q"], "method": {"solvent": "There are two models of the water, both inside a continuum. The fuller one gives each solute 12 explicit outer waters, beyond any that are bound to its centre. The other has no outer waters. The continuum has no hydrogen bonds, and hydrates small or highly charged ions too weakly, so without outer waters a reaction that neutralises charge is often too favourable by many powers of ten.", "structures": "The learned potential OrbMol-v2, with a cheap continuum and corrections from DFT, searched the number of bound waters, the donors, the protons' places, the shape and the conformation. The lowest forms were then relaxed in B3LYP-D4 by PySCF, in C-PCM water with SMD's radii, with def2-SVP on H to F, def2-TZVP on heavier atoms (less the main groups' f functions), and diffuse functions on N, chalcogens and halogens. They were ranked by their free energy in ωB97M-V, the main method, less 8 kJ/mol for each bound water, which is our estimate of its gain from outer waters. The lowest was given outer waters, as were any close second and any likely form with one or two more bound waters, which may last only among outer ones. The lowest of those was then taken, by that method and the potential's vibrations, or by DFT's own where those were in doubt. It's used in every method. The model with no outer waters uses the form from which that cluster was begun, which needn't be its own lowest. Except under its clusters, a species is described below as it is with no outer waters.", "outer_waters": "The learned potential searched about 250 arrangements of the outer waters on that form, and B3LYP-D4 relaxed the whole of the likeliest cluster in which the solute keeps its protons and ligands. Its vibrations are from one-sided differences of DFT's forces, less the potential's estimate of their anharmonic error. A solute X has the chemical potential of X(H₂O)₁₂, less that of (H₂O)₁₂ at a twelfth of the liquid's concentration. One minimum so stands for the liquid's many arrangements. Bound waters may come off as it relaxes, which leaves more than 12 outer ones, and those further ones are subtracted at water's own chemical potential. The solute's conformation isn't searched again among the waters, so it may keep an inner hydrogen bond that they would really open. A free ligand, or an ion with only water's ligands, usually has the mean of two or three independent searches. Any CCSD(T) value with outer waters is ωB97M-V's, plus what CCSD(T) changes in the reaction without them, in which each proton is for this counted as H₃O⁺ less H₂O. There is none if a species has another form among the waters.", "free_energies": "All methods share the terms for nuclear motion: a rigid rotor with B3LYP-D4's unscaled harmonic vibrations, from differences of its forces, with Grimme's free-rotor entropy for modes under about 100 cm⁻¹. Small imaginary wavenumbers, which waters' nearly free turns often give, count as real. The terms include the spin's multiplicity and the symmetry number, which for a complex and its clusters is that of its donors on the nearest ideal polyhedron, halved if it's chiral and its ligand isn't. A linear complex has the whole molecule's, if that is larger. Other forms, conformers and orbital degeneracy aren't counted. Solutes are at 1 mol/L, and water is the pure liquid.", "energies": "Final energies are single points by PySCF, in the def2-TZVPD basis with density fitting, in SMD's continuum of water at 25 °C, with SMD18's radii for Br and I and at least 2 Å for each metal. Elements past Kr have def2's scalar-relativistic core potentials, and there is no other relativity, no spin–orbit coupling and no counterpoise correction. The second continuum is C-PCM, with 1.2 times the van der Waals radii (1.32 Å for H, and at least 2.4 Å for metals) and no surface tensions. The values in a vacuum are on the same structures. There most ions with two or more negative charges don't bind their last electrons, which only the basis holds in. CCSD(T) is a composite estimate of its basis limit in a vacuum, with ωB97M-V's solvation energy added: Hartree–Fock in quadruple zeta, MP2's correlation extrapolated from triple and quadruple zeta (both by PySCF), and Psi4's DLPNO-CCSD(T) less its local MP2 in triple zeta, with its normal cut-offs, but for a tight one on pairs and looser ones on triples. The bases are jun-cc-pV(n+d)Z for H, B to F and Al to Cl, cc-pwCVnZ for the d block, and aug-cc-pwCVnZ less its highest diffuse shell for the heavier p block, with core potentials from Cu on. The d block's outer cores and the heavier p block's d shells are correlated, and other cores are frozen. On 14 small reactions of ours, the local approximation was 0.014 eV (0.6% of their mean size) from canonical CCSD(T) on average, and at most 0.04 eV (3%), and bound every complex a little too weakly.", "water": "With outer waters, a water molecule's chemical potential is the step from (H₂O)₁₂ to (H₂O)₁₃, by the means of about 16 searches of each. Without them, it's that of one molecule in the continuum, at 55.34 mol/L.", "properties": "Charges, spins and Wiberg's bond orders are of ωB97M-V's orbitals in SMD, in intrinsic atomic orbitals that are built on the free atoms' Hartree–Fock orbitals. The frontier levels are that calculation's too, where the lowest empty one is often a diffuse state, and the dipole is about the centre of mass.", "tests": "Of 464 species that were searched again with twice the starts, 13 came out over 14 kJ/mol lower with outer waters, which is 2.5 powers of ten in a constant, and 13 as much higher. The largest fall was 25 kJ/mol. Of 925 searches of outer waters on ions that had several, 1 ended over 25 kJ/mol above their middle one, or the lower of two. Such a stray is left out, but wouldn't be noticed in a complex with a ligand, which nearly always has only one. In 189 reactions with no outer waters, ωB97M-V/def2-QZVPPD was 2.9 kJ/mol from the main method on average (4.2% of their free energies' mean size). In 189 reactions with no outer waters, ωB97M-V by Psi4 was 0.9 kJ/mol from the main method on average (1.3% of their free energies' mean size).", "runs": "The runs below include those on rival forms, whose warnings needn't apply to the forms that are used."}, "results": [{"model": "with 12 outer waters", "equation": "[Ge(OH)₅]⁻ + C₆H₅NO₂ ⇌ [Ge(C₆H₄NO₂)(OH)₄]⁻ + H₂O", "known_error": "We found too few measured constants of this sort to check it. As a rough guide, this is the check of our binding constants. Against 553 binding constants that were measured, or follow from measured constants, ωB97M-V's values with 12 outer waters were 2.5 powers of ten off on average (50% of their mean size), with a mean error of +1.8.", "scatter": "Independent searches of one solute's outer waters scatter by about 6 kJ/mol, which here is a standard deviation of about 1.3 in the value.", "log₁₀ K of exchange": {"ωB97M-V": 7.0, "PBE0-D3(BJ)": 5.9, "r²SCAN-D4": 5.8, "CCSD(T)": 5.8}, "agreement": "The 4 methods agree in sign, and span 1.2, or 17% of ωB97M-V's value. They share the structures and the model of the water, whose errors aren't in that spread."}, {"model": "with no outer waters", "equation": "[Ge(OH)₅]⁻ + C₆H₅NO₂ ⇌ [Ge(C₆H₄NO₂)(OH)₄]⁻ + H₂O", "known_error": "We found too few measured constants of this sort to check it. As a rough guide, this is the check of our binding constants. Against 553 binding constants that were measured, or follow from measured constants, ωB97M-V's values with no outer waters were 9.3 powers of ten off on average (185% of their mean size), with a mean error of +9.3.", "log₁₀ K of exchange": {"ωB97M-V": 5.1, "PBE0-D3(BJ)": 4.2, "r²SCAN-D4": 4.5, "LC-ωPBE-D3(BJ)": 4.6, "CCSD(T)": 4.0}, "agreement": "The 5 methods agree in sign, and span 1.1, or 22% of ωB97M-V's value. They share the structures and the model of the water, whose errors aren't in that spread.", "in_another_continuum": {"ωB97M-V in C-PCM": 7.3}}], "free_energy's_parts_kJ_per_mol": {"ωB97M-V energy in a vacuum": -139.2, "ωB97M-V SMD solvation": 97.8, "B3LYP-D4 nuclear motion, with spin and symmetry": 12.1, "total with no outer waters": -29.3, "ωB97M-V change to the model with outer waters": -10.5, "total with 12 outer waters": -39.8}, "species": [{"species": "[Ge(OH)₅]⁻", "spin": "singlet", "coordination_number": 5, "shape": "trigonal bipyramidal", "bonds_to_the_centre": [{"donor": "OH", "B3LYP-D4_lengths_Å": [1.829, 1.829, 1.833, 1.875, 1.911], "ωB97M-V_bond_orders": [0.68, 0.67, 0.67, 0.6, 0.57]}], "ωB97M-V_charges_e": {"Ge": 1.7, "OH, on average": -0.54}, "most_positive_proton": {"on": "O", "ωB97M-V_charge_e": 0.395, "B3LYP-D4_bond_length_Å": 0.97}, "ωB97M-V_levels_eV": {"highest filled": -10.426, "lowest empty": 0.683}, "ωB97M-V_dipole_D": 5.75, "ωB97M-V_SMD_solvation_energy_kJ_per_mol": -310.9, "CCSD_T1_diagnostic": 0.0137, "B3LYP-D4_zero_point_energy_kJ_per_mol": 178.2, "B3LYP-D4_symmetric_stretch_of_the_bonds_to_the_centre_cm⁻¹": 607, "symmetry_number": 6, "searched": {"relaxations by the learned potential": 264, "constitutions ranked by DFT": 7, "forms that DFT began to relax": 7}, "other_forms": [{"form": "[GeO(OH)₃]⁻", "spin": "singlet", "shape": "tetrahedral", "donors": {"OH": 3, "O": 1}, "free_energy_above_it_with_no_outer_waters_kJ_per_mol": {"ωB97M-V": 12.7, "PBE0-D3(BJ)": 8.2, "r²SCAN-D4": 15.8, "LC-ωPBE-D3(BJ)": 8.3}}], "its_clusters_with_outer_waters": [{"hydrogen_bonds_given_to_the_outer_waters": 5, "hydrogen_bonds_taken_from_them": 7, "ωB97M-V_charge_on_them_e": -0.33, "B3LYP-D4_bonds_to_the_centre_Å": {"OH": [1.814, 1.826, 1.83, 1.887, 1.918]}, "ωB97M-V_chemical_potential_less_that_with_no_outer_waters_kJ_per_mol": -2.9}, {"hydrogen_bonds_given_to_the_outer_waters": 3, "hydrogen_bonds_taken_from_them": 6, "ωB97M-V_charge_on_them_e": -0.33, "B3LYP-D4_bonds_to_the_centre_Å": {"OH": [1.812, 1.829, 1.837, 1.879, 1.902]}, "ωB97M-V_chemical_potential_less_that_with_no_outer_waters_kJ_per_mol": -7.5}, {"hydrogen_bonds_given_to_the_outer_waters": 5, "hydrogen_bonds_taken_from_them": 6, "ωB97M-V_charge_on_them_e": -0.28, "B3LYP-D4_bonds_to_the_centre_Å": {"OH": [1.824, 1.827, 1.827, 1.871, 1.932]}, "ωB97M-V_chemical_potential_less_that_with_no_outer_waters_kJ_per_mol": 8.0}]}, {"species": "C₆H₅NO₂", "spin": "singlet", "the_ligands'_movable_protons_are_on": {"ring N": 1}, "most_positive_proton": {"on": "N", "ωB97M-V_charge_e": 0.381, "B3LYP-D4_bond_length_Å": 1.028}, "ωB97M-V_most_negative_donor's_charge_e": -0.73, "ωB97M-V_levels_eV": {"highest filled": -10.221, "lowest empty": -0.222}, "ωB97M-V_dipole_D": 16.2, "ωB97M-V_SMD_solvation_energy_kJ_per_mol": -129.1, "CCSD_T1_diagnostic": 0.0158, "B3LYP-D4_zero_point_energy_kJ_per_mol": 273.9, "symmetry_number": 1, "searched": {"relaxations by the learned potential": 352, "constitutions ranked by DFT": 4, "forms that DFT began to relax": 4}, "its_clusters_with_outer_waters": [{"hydrogen_bonds_given_to_the_outer_waters": 1, "hydrogen_bonds_taken_from_them": 3, "ωB97M-V_charge_on_them_e": -0.12, "ωB97M-V_chemical_potential_less_that_with_no_outer_waters_kJ_per_mol": 2.3}, {"hydrogen_bonds_given_to_the_outer_waters": 1, "hydrogen_bonds_taken_from_them": 4, "ωB97M-V_charge_on_them_e": -0.17, "ωB97M-V_chemical_potential_less_that_with_no_outer_waters_kJ_per_mol": 5.0}, {"hydrogen_bonds_given_to_the_outer_waters": 1, "hydrogen_bonds_taken_from_them": 3, "ωB97M-V_charge_on_them_e": -0.11, "ωB97M-V_chemical_potential_less_that_with_no_outer_waters_kJ_per_mol": -0.5}]}, {"species": "[Ge(C₆H₄NO₂)(OH)₄]⁻", "spin": "singlet", "coordination_number": 6, "shape": "octahedral", "opposite_each_other": ["OH and OH", "OH and carboxyl O of C₆H₄NO₂", "OH and ring N of C₆H₄NO₂"], "bonds_to_the_centre": [{"donor": "carboxyl O of C₆H₄NO₂", "B3LYP-D4_lengths_Å": [2.043], "ωB97M-V_bond_orders": [0.37]}, {"donor": "ring N of C₆H₄NO₂", "B3LYP-D4_lengths_Å": [2.121], "ωB97M-V_bond_orders": [0.37]}, {"donor": "OH", "B3LYP-D4_lengths_Å": [1.86, 1.862, 1.874, 1.874], "ωB97M-V_bond_orders": [0.62, 0.61, 0.61, 0.61]}], "ωB97M-V_charges_e": {"Ge": 1.65, "C₆H₄NO₂": -0.44, "OH, on average": -0.55}, "most_positive_proton": {"on": "O", "ωB97M-V_charge_e": 0.386, "B3LYP-D4_bond_length_Å": 0.968}, "ωB97M-V_levels_eV": {"highest filled": -10.054, "lowest empty": 0.188}, "ωB97M-V_dipole_D": 13.83, "ωB97M-V_SMD_solvation_energy_kJ_per_mol": -311.4, "CCSD_T1_diagnostic": 0.0146, "B3LYP-D4_zero_point_energy_kJ_per_mol": 387.2, "symmetry_number": 1, "searched": {"relaxations by the learned potential": 220, "constitutions ranked by DFT": 19, "forms that DFT began to relax": 9}, "B3LYP-D4_harmonic_wavenumbers_cm⁻¹": "61 66 128 148 150 173 190 200 219 229 247 260 269 278 283 300 304 309 437 448 475 496 547 557 571 581 661 708 721 782 847 863 864 876 900 908 936 1015 1050 1051 1065 1111 1152 1201 1290 1343 1401 1472 1506 1632 1654 1678 3208 3223 3234 3236 3803 3804 3807 3808", "B3LYP-D4_atoms_Å": "Ge 0.000 0.000 0.000; N 1.879 -0.291 0.940; C 2.067 -0.496 2.246; C 3.348 -0.676 2.772; C 4.444 -0.639 1.909; C 4.231 -0.422 0.545; C 2.925 -0.251 0.098; C 2.563 -0.004 -1.347; O 3.443 0.055 -2.214; O 1.305 0.135 -1.567; H 1.173 -0.517 2.870; H 3.473 -0.841 3.843; H 5.457 -0.778 2.293; H 5.056 -0.385 -0.166; O -0.931 -0.332 1.577; O -1.393 0.451 -1.148; O -0.019 -1.827 -0.416; O 0.311 1.808 0.384; H -1.091 0.508 2.032; H -1.755 -0.360 -1.533; H -0.553 -2.283 0.251; H -0.313 2.344 -0.127", "its_clusters_with_outer_waters": [{"hydrogen_bonds_given_to_the_outer_waters": 4, "hydrogen_bonds_taken_from_them": 8, "ωB97M-V_charge_on_them_e": -0.44, "B3LYP-D4_bonds_to_the_centre_Å": {"carboxyl O of C₆H₄NO₂": [1.977], "ring N of C₆H₄NO₂": [2.113], "OH": [1.853, 1.867, 1.887, 1.892]}, "ωB97M-V_chemical_potential_less_that_with_no_outer_waters_kJ_per_mol": -18.1}], "the_first_cluster's_B3LYP-D4_atoms_Å": "Ge 0.000 0.000 0.000; N 1.663 -0.291 1.270; C 1.619 -0.642 2.558; C 2.791 -0.783 3.304; C 4.021 -0.554 2.686; C 4.050 -0.186 1.337; C 2.840 -0.064 0.664; C 2.717 0.350 -0.777; O 3.709 0.620 -1.464; O 1.510 0.397 -1.214; H 0.630 -0.805 2.985; H 2.729 -1.068 4.355; H 4.951 -0.658 3.248; H 4.985 0.008 0.813; O -1.206 -0.462 1.329; O -1.176 0.372 -1.401; O 0.212 -1.812 -0.500; O 0.085 1.820 0.488; H -1.754 0.299 1.593; H -1.537 -0.449 -1.789; H -0.148 -2.403 0.190; H -0.714 2.050 1.003; O -0.468 -2.365 -4.865; H -0.440 -3.231 -5.298; H 0.482 -2.149 -4.658; O -2.534 2.099 1.594; H -2.763 2.364 0.667; H -2.787 2.843 2.160; O 2.497 0.991 -4.069; H 2.962 0.958 -3.207; H 1.591 1.321 -3.848; O -0.065 3.740 -1.398; H 0.570 4.442 -1.194; H 0.066 3.044 -0.697; O -3.129 -3.872 -0.712; H -3.032 -4.811 -0.928; H -2.635 -3.392 -1.423; O -2.773 2.537 -1.106; H -2.114 3.238 -1.257; H -2.248 1.706 -1.251; O 2.460 -2.688 -1.649; H 1.631 -2.391 -1.180; H 2.436 -3.656 -1.617; O 2.096 -1.762 -4.237; H 2.248 -2.082 -3.315; H 2.235 -0.785 -4.201; O 2.136 3.025 1.809; H 1.409 2.535 1.347; H 2.553 2.367 2.384; O -1.652 -2.305 -2.381; H -0.879 -2.234 -1.765; H -1.266 -2.389 -3.286; O -1.486 -3.159 1.476; H -2.097 -3.422 0.753; H -1.556 -2.176 1.525; O -0.080 1.867 -3.472; H 0.020 2.669 -2.915; H -0.451 1.226 -2.818"}], "run_times": ["a search by a learned potential (OrbMol-v2, with a cheap continuum), with single points by B3LYP-D4 in C-PCM water in PySCF, 3 runs (3 to 14 atoms): 18 to 163 s each on 8 vCPUs (AMD EPYC, Intel Xeon).", "relaxation of the likeliest forms by B3LYP-D4 in C-PCM water, in PySCF, 4 runs (3 to 14 atoms): 17 to 216 s each on 4 vCPUs (AMD EPYC).", "a search by a learned potential (OrbMol-v2, with a cheap continuum), with single points and forces by B3LYP-D4 in C-PCM water in PySCF, 2 runs (14 atoms): 85 to 185 s each on 8 vCPUs (AMD EPYC, Intel Xeon).", "relaxation of the likeliest forms by B3LYP-D4 in C-PCM water, in PySCF, 2 runs (14 to 22 atoms): 85 to 604 s each on 8 vCPUs (AMD EPYC, Intel Xeon).", "vibrations by B3LYP-D4 in C-PCM water, in PySCF, 4 runs (3 to 14 atoms): 5 to 304 s each on 4 vCPUs (AMD EPYC, Intel Xeon).", "def2-TZVPD single points in PySCF, in four functionals in SMD water, and in ωB97M-V also in C-PCM and a vacuum, 6 runs (3 to 14 atoms): 11 to 313 s each on 4 vCPUs (AMD EPYC, Intel Xeon).", "a search for forms with more bound waters by a learned potential (OrbMol-v2, with a cheap continuum), with single points by B3LYP-D4 in C-PCM water in PySCF (14 atoms): 29 s on 8 vCPUs (AMD EPYC).", "a search of outer waters by a learned potential (OrbMol-v2, with a cheap continuum), 7 runs (47 to 58 atoms): 617 to 1,307 s each on 32 vCPUs (AMD EPYC, Intel Xeon).", "relaxation with outer waters by B3LYP-D4 in C-PCM water, in PySCF, 7 runs (47 to 58 atoms): 436 to 1,518 s each on 16 vCPUs (AMD EPYC, Intel Xeon).", "vibrations with outer waters by B3LYP-D4 in C-PCM water, in PySCF, 15 runs (47 to 58 atoms): 1,013 to 3,171 s each on 32 vCPUs (AMD EPYC, Intel Xeon).", "def2-TZVPD single points in PySCF, in three functionals in SMD water, 6 runs (47 to 50 atoms): 666 to 937 s each on 16 vCPUs (AMD EPYC, Intel Xeon).", "a search by a learned potential (OrbMol-v2, with a cheap continuum), with single points and forces by B3LYP-D4 in C-PCM water in PySCF (25 atoms): 610 s on 16 vCPUs (AMD EPYC).", "def2-TZVPD single points in PySCF, in four functionals in SMD water, and in ωB97M-V also in C-PCM and a vacuum, 2 runs (22 atoms): 587 to 594 s each on 8 vCPUs (AMD EPYC, Intel Xeon).", "vibrations by B3LYP-D4 in C-PCM water, in PySCF (22 atoms): 615 s on 16 vCPUs (AMD EPYC).", "def2-TZVPD single points in PySCF, in three functionals in SMD water (58 atoms): 1,426 s on 32 vCPUs (Intel Xeon)."]}